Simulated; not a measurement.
{"material": "amorphous Si₃N₄ on InAlAs₂", "family": "amorphous insulators on silicon, germanium and other cubic channels", "design": {"channel": "InAlAs2", "host": "Si", "guest": "Si", "share": 0.5, "nitrogen": 1}, "what": "band alignment of amorphous Si₃N₄ and InAlAs₂(001), as the mean of 10 stacks", "method": "A stack is periodic, with two abrupt interfaces on InAlAs₂(001), and has no native oxide, interlayer, hydrogen or fixed charge. Both of the channel's faces end in Al and In. The insulator has just enough extra anions to take the electrons of the faces' cut bonds. The channel is an unstrained, ordered cell of eight atoms, and not a random alloy. The insulator was melted and quenched between the faces by the learned potential PET-MAD, with every mass set to 25 u, under restraints that keep the channel whole, its back bonds free of anions, the anions apart and the film unpolarised. Then r²SCAN relaxed it for up to about eight steps at one k-point, with the channel's inner planes held, and lined up the two sides by the potentials at their atoms. The insulator's edges are medians over 4 cells of the glass alone, which PET-MAD quenched and r²SCAN relaxed. They are from PBE0 with 1/ε∞ of exact exchange, in one snapshot of PET-MAD's zero-point and 300 K vibrations. The channel's edges are HSE06's at r²SCAN's lattice, with the valence edge raised as spin–orbit coupling raises r²SCAN's. The code is our DFT code, but for the channel's lattice and spin–orbit shift and the glass's ε∞, which are VASP's. The optical permittivity is from r²SCAN in VASP.", "check_against_measurements": {"summary": "This method failed its check, against internal photoemission from one group on 12 channels and photoemission from seven groups on silicon. Between channels, a change in the insulator's conduction edge over the channel's valence edge was 0.68 eV off (root mean square), where 0.5 was allowed and predicting no change gives 0.70. A change of insulator was 0.69 eV off for electrons, against 0.64, and 0.87 for holes, against 0.92. Without silica, both were about twice as far off as predicting no change. Against internal photoemission, the conduction edges of insulators other than silica lay 0.5 eV too low on silicon, on average, and 0.5 eV too high on germanium. Barriers for holes were 0.7 eV too high on average, and Al₂O₃'s and HfO₂'s on silicon 0.9 to 2.3 eV too high. Nine of the alloy channels weren't compared, SiGe among them. The channel's gap, which the barrier for electrons subtracts, is unchecked, as are the density, the permittivity and the bonds.", "properties": {}}, "caveats": ["The potential feels no long-range field, and it sets where the ions near the interface end up, and so the interface's dipole. Melting eight pairs again in r²SCAN moved their mean barriers by up to 0.7 eV, and the standard errors leave that out.", "A stack has a gap if r²SCAN gives it over 0.3 eV at its one k-point. The others are averaged in, and the mean is unsound if they are the majority.", "By our own rule, a cell is partly crystallised if its cations' strongest Bragg peak is over half a perfect crystal's. Glassy ones have 0.15 to 0.4 of it, and some lie between.", "The hybrid's gaps of these glasses can miss those of real films by about 2 eV either way. Silica's is 9.9 eV against a measured 8.9 (Afanas'ev and Stesmans, 2000)."], "percent_of_stacks_with_a_gap": 30.0, "channel_gap_ev": 1.361, "values": {"electron_barrier_ev": null, "hole_barrier_ev": null, "insulator_gap_ev": 4.655, "density_g_cm3": 2.773, "optical_permittivity": 3.871}, "standard_errors_of_sampling": {"electron_barrier_ev": 0.197, "hole_barrier_ev": 0.168, "insulator_gap_ev": 0.161, "density_g_cm3": 0.028, "optical_permittivity": 0.023}, "standard_deviation_between_stacks_ev": 0.459, "with_the_glass_edges_from": {"r2scan": {"electron_barrier_ev": null, "hole_barrier_ev": null}, "hse06": {"electron_barrier_ev": null, "hole_barrier_ev": null}, "dielectric_dependent_pbe0_at_rest": {"electron_barrier_ev": null, "hole_barrier_ev": null}}, "partly_crystallised_but_counted_with_the_rest": {"stacks": "0 of 10", "cells_of_the_glass": "0 of 4"}, "definitions": "The barrier for holes is the channel's valence edge less the insulator's, and that for electrons is the insulator's conduction edge less the channel's. By our own rule, the glass's valence edge passes over one filled level for every 20 anions, which in oxides usually puts it 0.2 to 0.7 eV under the highest, and with nitrogen can put it further. Its conduction edge passes over up to as many empty levels that are spread over fewer than ten atoms.", "notes_on_the_results": {"why_null": "Most of this design's stacks have no gap, so charge can cross their interfaces and pin the line-up. The mean barriers are left null, as are those of each stack with no gap."}, "run_times": ["r²SCAN and HSE06 on the channel's crystal in our DFT code (8 atoms): 322 s on 16 vCPUs (Intel Xeon).", "melt, quench and vibrations of the glass with PET-MAD, 6 runs (133 atoms): 1,193 to 2,616 s each on 4 vCPUs (AMD EPYC, Intel Xeon).", "r²SCAN relaxation of the glass in our DFT code, 4 runs (133 atoms): 79 to 290 s each on 16 vCPUs (AMD EPYC, Intel Xeon).", "levels of the glass in our DFT code, once with HSE06 and twice with dielectric-dependent PBE0, 4 runs (133 atoms): 159 to 554 s each on 16 vCPUs (AMD EPYC).", "r²SCAN relaxation of the glass in our DFT code, with no result, 2 runs: 426 to 489 s each on 16 vCPUs (AMD EPYC, Intel Xeon).", "melt and quench of the insulator on the channel with PET-MAD, 10 runs (285 atoms): 745 to 1,672 s each on 16 vCPUs (AMD EPYC, Intel Xeon).", "r²SCAN relaxation of the stack in our DFT code, 10 runs (285 atoms): 226 to 497 s each on 16 vCPUs (AMD EPYC, Intel Xeon)."]}